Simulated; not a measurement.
{"formula": "FeSnCl4", "space_group": "P2_1/c", "property": "relaxed structure and formation energy", "method": {"name": "r²SCAN+U+rVV10 (U = 2.5 eV on Fe)", "program": "dft", "known_error": "On oxides and halides with a U in our tests, it missed measured formation enthalpies by 0.03 eV per atom and volumes by 2% on average. Its competing phases and elements may have used any of our builds. Put on one zero, their energies agreed within 0.13 meV per atom in nine of ten, but about one magnetic run in fifty ended in another state."}, "notes": ["A learned potential took the relaxation's first steps, and DFT finished it. No distortion of lower symmetry was looked for, except any that an order of spins or orbitals brings, so the crystal may be unstable against one.", "The values with spin–orbit coupling rest on a further run, with no atom moved and the spins started along c. All the others leave it out.", "The hull is built from a list of measured and predicted phases of these elements, in the same method. Most of those were relaxed by a learned potential and then loosely by DFT, which in a few left the potential's cell as it was.", "The energies of the metals with a U, and of O₂, F₂ and Cl₂, each have a shift that is fitted to measured formation enthalpies.", "A label such as Cl1 counts that element's sites, in the structure's order.", "The formation energy is relative to Fe's fitted energy, grey Sn and Cl₂'s fitted energy.", "Our list of phases has no other structure of this formula, so none was compared.", "In our tests on five chlorides and bromides, the gap in r²SCAN with a U was up to 1.5 eV too narrow.", "r²SCAN+U+rVV10 can choose the wrong magnetic order, or give one to a crystal that really has none."], "caution": "Some of these results are doubtful; see the notes after them.", "structure": {"cell": {"a": 6.462, "b": 6.098, "c": 15.974, "beta": 107}, "sites": [["Fe", "4e", 0.0922, -0.2397, 0.0636], ["Sn", "4e", 0.34, 0.7791, 0.8271], ["Cl", "4e", -0.0515, 0.4213, 0.3009], ["Cl", "4e", 0.1228, 0.5679, -0.073], ["Cl", "4e", 0.4449, 0.6072, 0.1623], ["Cl", "4e", 0.2609, 0.0708, 0.0206]], "relaxed_in": "r²SCAN+U+rVV10 (U = 2.5 eV on Fe)", "before_relaxation": {"source": "a calculated one from the Alexandria database", "space_group": "P2_1/c", "cell": {"a": 6.699, "b": 6.779, "c": 17.61, "beta": 98.54}, "sites": [["Fe", "4e", 0.1149, 0.0485, 0.0685], ["Sn", "4e", 0.3029, 0.6435, 0.8131], ["Cl", "4e", 0.0093, 0.5376, 0.3166], ["Cl", "4e", 0.0989, 0.7472, 0.0111], ["Cl", "4e", 0.4268, 0.6751, 0.2036], ["Cl", "4e", 0.4288, 0.1871, 0.0769]]}}, "values": {"formation_energy_eV_per_atom": -1.154, "energy_above_hull_meV_per_atom": 26, "band_gap_eV": 2.84, "gap_is_direct": false, "least_direct_gap_eV": 2.93, "density_g_per_cm3": 3.49, "volume_Å3_per_atom": 25.08, "magnetic_order": "antiferromagnetic", "kind_of_order_is_decided_in_this_method": false, "net_moment_μB_per_formula_unit": 0.0, "formation_energy_with_spin_orbit_eV_per_atom": -1.148, "band_gap_with_spin_orbit_eV": 2.8, "dimensions_of_bonding": 3, "is_polar": false, "nearest_neighbours_Å": {"Fe–Cl": 2.38, "Sn–Cl": 2.63}, "neighbours": {"Fe": "6 Cl at 2.38 to 2.54 Å [FeCl₆ octahedron, angles 82 to 96°]", "Sn": "6 Cl at 2.63 to 3.12 Å [1 more Cl at 3.73 Å]", "Cl1": "1 Fe at 2.46 Å and 2 Sn at 2.63 and 3.05 Å", "Cl2": "2 Fe at 2.47 and 2.54 Å and 1 Sn at 2.74 Å", "Cl3": "1 Fe at 2.54 Å and 2 Sn at 2.72 and 2.99 Å", "Cl4": "2 Fe at 2.38 and 2.51 Å (93° apart) and 1 Sn at 3.12 Å"}, "shortest_distances_of_other_pairs_Å": {"Fe–Fe": 3.56}, "lowest_mixture_of_other_formulas": [{"formula": "FeCl2", "space_group": "C2/m", "share_of_atoms": 0.5, "formation_energy_eV_per_atom": -1.217, "structure_is_from": "the Materials Project"}, {"formula": "SnCl2", "space_group": "Pnma", "share_of_atoms": 0.5, "formation_energy_eV_per_atom": -1.144, "structure_is_from": "the Materials Project"}], "energy_above_that_mixture_meV_per_atom": 26}, "notes_on_the_results": {"notes": ["The crystal's relaxation moved far from the starting structure.", "Through its 6 Cl, Fe shares edges with 2 Fe and 1 Sn, and corners with 6 Sn. Through its 6 Cl, Sn shares an edge with 1 Fe, and corners with 6 Fe and 4 Sn (Sn–Cl–Sn 113 to 139°).", "The magnetic order is undecided, since the lowest states are too close to rank with confidence.", "The pattern of the opposed spins is in doubt, since the order that was lowest in rougher runs seems to lack a change of structure by which the ground state gained. The gap depends on the order: in r²SCAN+U+rVV10 and on the same k-points, another state, with a net moment of 4.0 μB per formula unit, has a gap that is 0.10 eV narrower.", "Occupations of the d shells' natural orbitals, out of 1 for each spin, with U = 2.5 eV on Fe: Fe, majority 1.00 × 4, 0.99 and minority 0.99, 0.14, 0.09, 0.03 × 2.", "The electrons with a U may settle in several states, and this is the lowest that a search found in this cell. The orbitals with a U have less symmetry than the starting structure, and the atoms were free to follow.", "The band gap is indirect, from Γ to the zone-boundary point k = (0, 0.5, 0.5). The least direct gap lies at a point near k = (0.13, 0.33, −0.3). Here k is in the reciprocal axes of the conventional cell."]}, "run_times": {"relaxation_and_ground_state": ["The learned potential PET-OMat, first guess at the structure, which DFT may not use (24 atoms): 13 s on 4 vCPUs (AMD EPYC).", "r²SCAN+U+rVV10 single point, 53 runs (spin-polarised): from 10 s (24 atoms, 12 k-points, light settings) to 3.6 min (24 atoms, 64 k-points) on 16 vCPUs, summing to 37 min.", "r²SCAN+U+rVV10 single point, 2 runs (24 atoms, 12 k-points, light settings): 23 to 30 s each on 4 vCPUs (Intel Xeon).", "r²SCAN+U+rVV10 search for the lowest filling of the orbitals, 3 runs (24 atoms, 9 k-points, spin-polarised, light settings): 3.5 to 19 min each on 16 vCPUs (Intel Xeon), summing to 28 min.", "r²SCAN+U+rVV10 relaxation, 26 runs (spin-polarised): from 59 s (24 atoms, 18 k-points, 7 steps) to 4.7 min (24 atoms, 16 k-points, 13 steps) on 16 vCPUs (Intel Xeon), summing to 67 min.", "r²SCAN+U+rVV10 single point with band energies, 3 runs (24 atoms, spin-polarised): from 39 s (12 k-points, bands at 13 k-points) to 3.1 min (64 k-points, bands at 81 k-points) on 16 vCPUs (Intel Xeon), summing to 5.8 min.", "r²SCAN+U+rVV10+SOC single point with band energies (24 atoms, 12 k-points, bands at 13 k-points): 2.5 min on 16 vCPUs (Intel Xeon).", "Together these used 37 vCPU-hours."]}}